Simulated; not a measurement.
{"property": "formation energy and charge levels of a defect in a 2D semiconductor or insulator", "host": "monolayer MoTe₂ (2H)", "formula": "MoTe2", "defect": "Pd on a site of Te", "symbol": "Pd_Te", "series": ["Atoms on a site of Te, in monolayer MoTe₂, with what is put in changing", "Monolayers with Pd on the site of an anion, with the host changing"], "method": "Plane-wave PAW DFT in our DFT code, on a free-standing monolayer that repeats only in its plane, with no symmetry and no vibrations. r²SCAN+rVV10 made 73 rough relaxations in a cell of 36 sites at one k-point, from different sites, remade bonds, random moves and net spins, and from the lowest neutral shapes among 120 relaxations in the learned potential PET-MAD and in another. r²SCAN+rVV10 relaxed the lowest few at each charge in the main cell of 108 sites at Γ, and HSE06, which has no dispersion here, relaxed the lowest few of those, and each charge's shape at the next. r²SCAN+rVV10 also tried HSE06's lowest. rev-vdW-DF2 relaxed only r²SCAN+rVV10's lowest, or failing that HSE06's. Each of these three functionals has its own lattice, which is held. Forces were brought under 0.025 eV/Å. The charges from −2 to +2 were tried. The screened hybrid is a single point on HSE06's structure. It is r²SCAN with a share of exact exchange that follows the sheet's calculated screening, from 5% at short range to 100% at long range. Spin–orbit coupling is only in the values that name it, which are single points with any moment along the normal. Each listed charge's lowest state in the main cell was tested by our DFT code's search for lower electronic states. A charged cell is corrected to a lone defect by our own form of the dielectric-slab correction (after Komsa and others, Phys. Rev. X 4, 031044), with r²SCAN+rVV10's static polarisabilities and the far atoms' potentials.", "lab_check_and_known_error": "This kind missed its lab check for levels, sites and ionisation energies, and passed it for the type of doping. The levels were measured by tunnelling in Mo and W dichalcogenides on substrates, while these sheets are free, and are themselves uncertain by 0.1 to 0.35 eV. With spin–orbit shifts added, HSE06's one-electron levels missed 21 measured depths by 0.30 eV on average (14% of the gap, against a mark of 10%), mostly by being shallower, and ordered 87% of clearly different pairs rightly. Its charge transition levels missed 12 by 0.29 eV (15%), the screened hybrid's by 0.27 (14%), and both ordered only 55% rightly. HSE06 had the measured type of doping in 24 of 26 cases, and the site, shape or spin in 10 of 14, some of them measured on thicker crystals, and two hosts' ionisation energies missed by 3% on average. Before doubtful measurements were set aside those were 25 of 29, 10 of 15 and, for three hosts, 6%. No formation energy was checked against a measurement. In r²SCAN+rVV10, and mostly in Mo and W dichalcogenides, a cell about twice as large moved formation energies and levels by 0.02 eV on average (under 1% of the mean energy or gap), though a shallow carrier's can move by 0.2. In that functional VASP repeated 49 formation energies to 0.02 eV on average (0.7% of their mean size), and 99 levels to under 0.01 eV (0.3% of the gap). In 59 cases from across this kind, a search with three times the starts found an HSE06 state that was over 0.1 eV lower (4% of a typical gap) at 10 of 195 charges, by up to 0.85 eV, though at none in a Mo or W dichalcogenide.", "definitions": "A defect counts as named while its guests stay near their sites and no other atom leaves its own by most of a bond. Other defects of the same atoms, such as swaps, weren't searched in full. Charge transition levels are thermodynamic, between the lowest shapes and spins found at each charge, and include the weakly screened energy of charging a sheet in vacuum. Of the band gaps, only the screened hybrid's and G₀W₀'s have that energy too, so a level just beyond another method's edge (a negative depth) can be inside a free sheet's gap. The screened hybrid's depths can be a few tenths of an eV too large, as its gap is mostly wider than G₀W₀'s and lacks spin–orbit coupling. A substrate or a dielectric would narrow the gap, and make donors and acceptors shallower. A carrier spreads over the cell if its mean weight on the outer half of the atoms is over 60% of that on all. A charge that is only such a carrier isn't counted, and a method that doesn't hold a charge has no value for its levels. A defect that is positive at mid-gap acts as a donor, and one that is negative as an acceptor, while a neutral one may still be a deep trap. There two charges are given where a level lies within 0.1 eV, and a neutral defect's spread carrier counts as given up. The screening length is 2π times the in-plane polarisability. One-electron levels are Kohn–Sham eigenvalues above that method's valence band, aligned by the far atoms with no charge correction. They're among the ten bands on either side of the last filled one, less those that spread over the cell. Without spin or spin–orbit coupling each holds two electrons. HSE06's solid reservoirs have r²SCAN+rVV10's cells, which are scaled to its own minimum unless they hold layers, chains or molecules. In a limit that is rich in one of the host's elements, the monolayer sets the other's, and no further compound is considered. A method in which the monolayer is unstable against its elements has no such limits. Heights count from the bent sheet, and nearest atoms are in Å from the defect's middle, with z along the normal. Moments are Hirshfeld's. A small v is a vacancy.", "notes": ["HSE06 suits metals poorly, so its formation energies that rest on metallic Pd are less sure, though the levels don't rest on that. In HSE06, r²SCAN+rVV10 and rev-vdW-DF2 that metal has a cohesion of about 3.0, 4.4 and 4.0 eV an atom.", "Pd_Te(-1) has opposed moments in HSE06, which favours them, so it may be a broken-symmetry stand-in for the true spin state. Its largest moment is 0.7 μB there, and 0.6 in r²SCAN+rVV10.", "Pd_Te(-2) has opposed moments in HSE06, which favours them, so it may be a broken-symmetry stand-in for the true spin state. Its largest moment is 0.9 μB there, and 0.7 in r²SCAN+rVV10.", "At the charge +2, r²SCAN+rVV10 didn't hold a further hole at the defect.", "In the screened hybrid the charge +1 is stable over less than 0.15 eV, which is within the method's error."], "host_values": {"lattice_constants_Å": {"HSE06": [3.512], "r²SCAN+rVV10": [3.54], "rev-vdW-DF2": [3.538]}, "bonds_in_HSE06_Å": {"Mo–Te": [2.7]}, "band_gap_eV": {"HSE06": 1.57, "screened hybrid": 1.9, "r²SCAN+rVV10": 1.17, "rev-vdW-DF2": 1.11, "r²SCAN+rVV10 with spin–orbit coupling": 1.04, "G₀W₀ from r²SCAN, on HSE06's structure": 1.67}, "valence_band_from_the_vacuum_eV": {"HSE06": -5.22, "screened hybrid": -5.4, "r²SCAN+rVV10": -5.08, "rev-vdW-DF2": -5.08, "r²SCAN+rVV10 with spin–orbit coupling": -4.95}, "static_screening_length_in_r²SCAN+rVV10_Å": 67.6, "carriers_trapped_by_the_perfect_sheet": {"about": "In the same cells and methods, the sheet with no defect was searched for a pair of holes or of electrons that traps itself, from joined atoms and broken bonds, and in HSE06 for a single carrier, from a few distortions. A positive depth means that they are lower trapped than in the band, and a negative one that the state is metastable. No barrier to trapping was calculated, and none of this was checked against a measurement.", "states": [{"carriers": "an electron", "structure_in_HSE06": "No bond is made or broken. The largest moment is 0.78 μB, on Mo.", "transition": "(0/-1)", "below_the_conduction_band_eV": {"HSE06": -0.06, "screened hybrid": 0.02}}, {"carriers": "two electrons", "structure_in_HSE06": "No bond is made or broken. The largest moment is 0.80 μB, on Mo.", "transition": "(0/-2)", "below_the_conduction_band_eV": {"HSE06": -0.33, "screened hybrid": -0.24}}]}, "formation_energy_eV_per_formula_unit": {"HSE06": -1.0, "r²SCAN+rVV10": -0.66, "rev-vdW-DF2": -0.53}}, "formation_energy_when_neutral_eV": {"from fcc Pd and solid Te (P3_121)": {"HSE06": 1.93, "r²SCAN+rVV10": 2.26, "rev-vdW-DF2": 2.01}, "on the two limits": "They are lower bounds, since a guest's own compounds with the host's elements may form first, which can raise them by several eV.", "Mo-rich, with Pd from fcc Pd": {"HSE06": 1.43, "r²SCAN+rVV10": 1.93, "rev-vdW-DF2": 1.75}, "Te-rich, with Pd from fcc Pd": {"HSE06": 1.93, "r²SCAN+rVV10": 2.26, "rev-vdW-DF2": 2.01}}, "charge_with_the_Fermi_level_at_mid_gap": {"HSE06": "0", "screened hybrid": "0", "r²SCAN+rVV10": "0", "rev-vdW-DF2": "0"}, "charges_stable_within_the_gap": {"HSE06": [0, -1], "screened hybrid": [1, 0, -1]}, "charge_transition_levels": [{"transition": "(+1/0)", "from_the_vacuum_eV": {"HSE06": -5.39, "screened hybrid": -5.32}, "above_the_valence_band_eV": {"HSE06": -0.17, "screened hybrid": 0.08}, "below_the_conduction_band_eV": {"HSE06": 1.74, "screened hybrid": 1.82}}, {"transition": "(0/-1)", "from_the_vacuum_eV": {"HSE06": -3.96, "screened hybrid": -3.9, "r²SCAN+rVV10": -3.96, "rev-vdW-DF2": -3.93, "r²SCAN+rVV10 with spin–orbit coupling": -3.95}, "above_the_valence_band_eV": {"HSE06": 1.26, "screened hybrid": 1.5, "r²SCAN+rVV10": 1.11, "rev-vdW-DF2": 1.15, "r²SCAN+rVV10 with spin–orbit coupling": 1.0}, "below_the_conduction_band_eV": {"HSE06": 0.31, "screened hybrid": 0.41, "r²SCAN+rVV10": 0.06, "rev-vdW-DF2": -0.04, "r²SCAN+rVV10 with spin–orbit coupling": 0.04}}, {"transition": "(-1/-2)", "from_the_vacuum_eV": {"HSE06": -3.33, "screened hybrid": -3.28, "r²SCAN+rVV10": -3.36, "rev-vdW-DF2": -3.31, "r²SCAN+rVV10 with spin–orbit coupling": -3.34}, "above_the_valence_band_eV": {"HSE06": 1.89, "screened hybrid": 2.11, "r²SCAN+rVV10": 1.72, "rev-vdW-DF2": 1.77, "r²SCAN+rVV10 with spin–orbit coupling": 1.6}, "below_the_conduction_band_eV": {"HSE06": -0.32, "screened hybrid": -0.21, "r²SCAN+rVV10": -0.55, "rev-vdW-DF2": -0.66, "r²SCAN+rVV10 with spin–orbit coupling": -0.56}, "notes_on_the_results": {"caution": ["In HSE06 and the screened hybrid the perfect sheet's own level for trapped electrons is deeper than this one or within 0.2 eV of it, so in this step the defect holds them little better, if at all."]}}], "agreement_of_the_methods": "HSE06, r²SCAN+rVV10 and rev-vdW-DF2 agree on the sign of the formation energy from the elements, and span 0.33 eV, or 15% of the largest. HSE06, screened hybrid, r²SCAN+rVV10 and rev-vdW-DF2 agree on its charge at mid-gap. From the vacuum, the 2 functionals' (+1/0) levels span 0.07 eV, or 4% of HSE06's gap. From the vacuum, the 4 functionals' (0/-1) levels span 0.06 eV, or 4% of HSE06's gap. From the vacuum, the 4 functionals' (-1/-2) levels span 0.08 eV, or 5% of HSE06's gap.", "states": [{"charge": 1, "method": "HSE06", "net_spin_μB": 1, "structure": "One Pd lies 0.15 Å inwards and 0.06 Å sideways from a site of Te, with 3 Mo at 2.65 (×2) and 2.70 Å.", "largest_moments_μB": ["Mo 0.26", "Mo 0.25", "Mo 0.13", "Mo 0.13", "Mo 0.07", "Pd 0.05"], "Bader_charges_e": ["Pd -0.37"], "one_electron_levels_in_the_gap_eV": {"HSE06": ["1.11: up, empty, 65% on Mo, 24% on Te, 11% on Pd", "1.27: up, empty, 65% on Mo, 25% on Te, 10% on Pd", "0.29: down, empty, 72% on Mo, 24% on Te", "1.27: down, empty, 65% on Mo, 23% on Te, 12% on Pd", "1.34: down, empty, 67% on Mo, 23% on Te, 10% on Pd"]}, "charge_correction_eV": 0.64, "nearest_atoms": ["Pd 0.00 0.00 1.58", "Mo 0.10 -2.04 -0.11", "Mo -1.72 1.10 -0.11", "Mo 1.82 1.05 -0.11", "Te -1.65 -2.94 1.74", "Te -3.38 0.04 1.74", "Te 3.47 0.03 1.75", "Te 1.76 3.00 1.75", "Te 0.06 0.03 -1.86", "Te -1.66 3.01 1.77", "Te 1.77 -2.94 1.77"]}, {"charge": 0, "method": "HSE06", "net_spin_μB": 0, "structure": "One Pd lies 0.07 Å inwards from a site of Te, with 3 Mo at 2.68 Å.", "Bader_charges_e": ["Pd -0.37"], "one_electron_levels_in_the_gap_eV": {"HSE06": ["1.38 (×2): empty, 66% on Mo, 23% on Te, 11% on Pd"], "r²SCAN+rVV10 with spin–orbit coupling": ["0.87 (×4): empty"]}, "nearest_atoms": ["Pd 0.00 0.00 1.66", "Mo 0.00 -2.01 -0.12", "Mo 1.74 1.01 -0.12", "Mo -1.74 1.01 -0.12", "Te 1.70 -2.95 1.73", "Te 3.41 0.01 1.74", "Te -1.71 -2.96 1.73", "Te -1.71 2.96 1.74", "Te -3.42 0.00 1.74", "Te 1.71 2.96 1.74", "Te 0.00 0.00 -1.89"]}, {"charge": -1, "method": "HSE06", "net_spin_μB": 1, "structure": "One Pd lies 0.18 Å inwards and 0.09 Å sideways from a site of Te, with 3 Mo at 2.66 Å.", "largest_moments_μB": ["Mo 0.72", "Mo 0.72", "Mo -0.42", "Pd 0.11", "Mo -0.09", "Mo -0.06", "Mo -0.06"], "Bader_charges_e": ["Pd -0.41"], "one_electron_levels_in_the_gap_eV": {"HSE06": ["0.54: up, filled, 63% on Mo, 26% on Te, 11% on Pd", "1.46: up, empty, 71% on Mo, 20% on Te, 8% on Pd", "0.21: down, filled, 70% on Mo, 26% on Te"], "r²SCAN+rVV10 with spin–orbit coupling": ["0.14: filled", "0.57: filled", "0.95: empty"]}, "charge_correction_eV": 0.64, "nearest_atoms": ["Pd 0.00 0.00 1.54", "Mo -1.87 0.89 -0.13", "Mo 1.87 0.89 -0.13", "Mo 0.00 -2.10 -0.10", "Te -1.72 2.86 1.72", "Te 1.72 2.86 1.72", "Te 0.00 -0.05 -1.85", "Te 1.72 -3.04 1.74", "Te -1.72 -3.04 1.74", "Te 3.47 -0.11 1.77", "Te -3.47 -0.11 1.77"]}, {"charge": -2, "method": "HSE06", "net_spin_μB": 2, "structure": "One Pd lies 0.29 Å inwards from a site of Te, with 3 Mo at 2.65 Å and 1 Te at 3.25 Å.", "largest_moments_μB": ["Mo 0.86", "Mo 0.85", "Mo 0.85", "Mo -0.34", "Mo -0.34", "Mo -0.33", "Pd 0.25"], "Bader_charges_e": ["Pd -0.45"], "one_electron_levels_in_the_gap_eV": {"HSE06": ["0.73 (×2): up, filled, 64% on Mo, 23% on Te, 12% on Pd", "0.28 (×2): down, filled, 68% on Mo, 25% on Te, 6% on Pd"], "r²SCAN+rVV10 with spin–orbit coupling": ["0.03: filled", "0.11: filled", "0.21 (×2): filled", "0.67: filled", "0.70: filled"]}, "charge_correction_eV": 2.59, "nearest_atoms": ["Pd 0.00 0.00 1.44", "Mo 1.84 1.07 -0.13", "Mo -0.02 -2.14 -0.13", "Mo -1.86 1.06 -0.13", "Te -0.01 0.00 -1.81", "Te -1.73 2.99 1.74", "Te 1.72 -2.98 1.74", "Te -3.46 -0.01 1.74", "Te 3.44 -0.01 1.74", "Te -1.74 -2.99 1.75", "Te 1.71 2.99 1.75"], "next_states_found": [{"higher_by_eV": {"HSE06": 0.1}, "net_spin_μB": 0, "structure": "One Pd lies 0.29 Å inwards and 0.10 Å sideways from a site of Te, with 3 Mo at 2.62 and 2.67 (×2) Å and 1 Te at 3.25 Å. Its moments are opposed (a broken-symmetry state), so this isn't a true gap between multiplets."}, {"higher_by_eV": {"HSE06": 0.38}, "net_spin_μB": 0, "structure": "One Pd lies 0.29 Å inwards and 0.17 Å sideways from a site of Te, with 3 Mo at 2.62 (×2) and 2.65 Å and 2 Te at 3.21 and 3.25 Å."}]}], "lowest_neutral_shapes_of_the_search": [{"method": "r²SCAN+rVV10, roughly, in the small cell", "above_the_lowest_eV": 0.0, "net_spin_μB": 0, "structure": "One Pd lies 0.14 Å inwards from a site of Te, with 3 Mo at 2.66 Å."}, {"method": "r²SCAN+rVV10, roughly, in the small cell", "above_the_lowest_eV": 2.06, "net_spin_μB": 0, "structure": "One Mo lies 0.31 Å along the normal and 1.39 Å sideways from a site of Mo, with 1 Pd at 2.54 Å, 2 Mo at 2.63 and 2.68 Å and 6 Te at 2.69 (×2), 2.71, 2.91, 3.00 and 3.24 Å. From it, that site's other neighbours are 1 Te at 4.25 Å. One Pd lies 0.56 Å inwards and 0.93 Å sideways from a site of Te, with 4 Mo at 2.50, 2.54, 3.22 and 3.27 Å and 2 Te at 2.88 and 2.91 Å. Those two sites are 2.72 Å apart."}, {"method": "r²SCAN+rVV10, roughly, in the small cell", "above_the_lowest_eV": 2.12, "net_spin_μB": 0, "structure": "One Te lies 1.54 Å inwards and 0.50 Å sideways from a site of Te, with 1 Pd at 2.60 Å and 3 Mo at 2.67 (×2) and 3.01 Å. One Mo lies 0.05 Å from the sheet's middle plane, in a hollow, with 2 Mo at 2.65 Å and 7 Te at 2.70 (×4), 2.96, 2.99 and 3.01 Å. One Pd lies 1.09 Å sideways from a site of Te, with 3 Te at 2.60 and 2.69 (×2) Å and 3 Mo at 2.73 (×2) and 3.39 Å. A site of Mo is empty, and around it Te–Te is 3.66 (×2), 3.77 and 3.91 Å, against 3.54 and 3.59 Å in the perfect sheet. Of the host's atoms, these have drawn together: Mo–Mo from 3.54 to 3.18 Å (×2)."}, {"method": "r²SCAN+rVV10, roughly, in the small cell", "above_the_lowest_eV": 2.21, "net_spin_μB": 0, "structure": "One Mo lies 0.13 Å from the sheet's middle plane, in a hollow, with 1 Pd at 2.56 Å, 2 Mo at 2.61 and 2.63 Å and 6 Te at 2.69 (×2), 2.73, 2.89, 2.95 and 3.24 Å. One Pd lies 0.08 Å inwards and 0.23 Å sideways from a site of Te, with 3 Mo at 2.56, 2.59 and 2.76 Å and 2 Te at 3.02 and 3.23 Å. A site of Mo is empty, and around it Te–Te is 3.44, 3.49, 3.60, 3.65, 3.75 and 3.87 Å, against 3.54 and 3.59 Å in the perfect sheet. Those two sites are 2.72 Å apart."}], "run_times": ["r²SCAN+rVV10 single point in our DFT code (36 atoms): 14 s on 4 vCPUs (AMD EPYC).", "r²SCAN+rVV10 rough relaxations of the search, up to eight in turn, in our DFT code, 20 runs (36 atoms): 63 to 1,159 s each on 4 vCPUs (AMD EPYC, Intel Xeon).", "relaxations with a learned potential, and not DFT (36 atoms): 8 s on one shared H100.", "relaxations with the learned potential PET-MAD, and not DFT (36 atoms): 42 s on 16 vCPUs (AMD EPYC).", "r²SCAN+rVV10 single point in our DFT code, 5 runs (108 atoms): 43 to 278 s each on 16 vCPUs (AMD EPYC, Intel Xeon).", "r²SCAN+rVV10 relaxation in our DFT code, 11 runs (108 atoms): 76 to 585 s each on 16 vCPUs (AMD EPYC, Intel Xeon).", "HSE06 single point in our DFT code (108 atoms): 14 s on one H100.", "HSE06 relaxation in our DFT code, 7 runs (108 atoms): 12 to 59 s each on one H200.", "HSE06 relaxation in our DFT code (108 atoms): 28 s on one H100.", "HSE06 search for a lower electronic state in our DFT code (108 atoms): 59 s on one H100.", "screened hybrid single point in our DFT code (108 atoms): 31 s on one H200.", "screened hybrid single point with a search for a lower electronic state in our DFT code (108 atoms): 163 s on one H100.", "rev-vdW-DF2 single point in our DFT code (108 atoms): 26 s on 16 vCPUs (AMD EPYC).", "rev-vdW-DF2 relaxation with a search for a lower electronic state in our DFT code, 4 runs (108 atoms): 72 to 292 s each on 16 vCPUs (AMD EPYC, Intel Xeon).", "HSE06 search for a lower electronic state in our DFT code, 3 runs (108 atoms): 49 to 58 s each on one H200.", "r²SCAN+rVV10 search for a lower electronic state in our DFT code, 4 runs (108 atoms): 326 to 2,616 s each on 16 vCPUs (AMD EPYC, Intel Xeon, Intel Xeon 6975P-C).", "screened hybrid single point with a search for a lower electronic state in our DFT code, 3 runs (108 atoms): 49 to 146 s each on one H200.", "r²SCAN+rVV10 spin–orbit single point in our DFT code (108 atoms): 15 s on one H200.", "r²SCAN+rVV10 spin–orbit single point with a search for a lower electronic state in our DFT code, 3 runs (108 atoms): 22 to 53 s each on one H200."]}